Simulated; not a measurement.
{"formula": "CsMoF4", "space_group": "P2_1/c", "property": "magnetic ground state among collinear orders", "method": {"name": "r²SCAN+U (U = 2.7 eV on Mo)", "program": "dft", "known_error": "On oxides and halides with a U in our tests, it told rightly whether a magnet has a net moment or is an antiferromagnet in 158 of 184, missed measured ordered moments by 0.3 μB on average, and gave an order to 10 of 11 that really have none. Its competing phases and elements may have used any of our builds. Put on one zero, their energies agreed within 0.13 meV per atom in nine of ten, but about one magnetic run in fifty ended in another state."}, "notes": ["The moments are spins alone, and a site's is that within a sphere whose radius is about 0.4 of its atom's shortest bond. That holds only a third to three quarters of a 4d or 5d ion's spin.", "A label such as F1 counts that element's sites, in the structure's order.", "The gap in r²SCAN+U may be too narrow, but a U on Mo or W can also open a gap in a crystal that is really a metal."], "caution": "Some of these results are doubtful; see the notes after them.", "values": {"magnetic_order": "antiferromagnetic", "kind_of_order_is_decided_in_this_method": true, "net_moment_μB_per_formula_unit": 0.0, "site_moments_μB": {"Mo": [1.7, -1.7], "F1": [0.04, -0.04]}, "list_of_orders": [{"order": "spins opposed in all of the Mo–Mo pairs at 3.97 Å, none at 5.56 Å and all at 6.88 Å", "energy_meV_per_magnetic_atom": -9.8}, {"order": "the ground state's order (spins opposed in all of the Mo–Mo pairs at 3.97 Å, none at 5.56 Å and none at 6.88 Å)", "energy_meV_per_magnetic_atom": -9.8}, {"order": "spins opposed in half of the Mo–Mo pairs at 3.97 Å, all at 5.56 Å and all at 6.88 Å", "energy_meV_per_magnetic_atom": -4.7}, {"order": "spins opposed in half of the Mo–Mo pairs at 3.97 Å, all at 5.56 Å and none at 6.88 Å", "energy_meV_per_magnetic_atom": -4.7}, {"order": "parallel spins", "energy_meV_per_magnetic_atom": 0}]}, "structure": {"cell": {"a": 6.868, "b": 5.684, "c": 5.584, "beta": 91.19}, "sites": [["Cs", "2a", 0, 0, 0], ["Mo", "2d", 0.5, 0, 0.5], ["F", "4e", 0.2055, 0.0333, 0.5069], ["F", "4e", 0.4654, 0.6818, 0.6787]], "relaxed_in": "r²SCAN+U (U = 2.7 eV on Mo)", "starting_structure": "a calculated one from the Alexandria database"}, "ground_state": {"method": "r²SCAN+U", "program": "dft", "energy_above_hull_meV_per_atom": 0}, "notes_on_the_results": {"notes": ["By their coarse meshes of k-points, the list's energies can be several meV off.", "Spins are opposed in all of the Mo–Mo pairs at 3.98 Å and in none at 5.58 Å. The spins form alternating (010) layers, 2.8 Å apart. The pairs that F bridges at over 140° are Mo–F–Mo at 3.98 Å (146°), all opposed.", "This is the lowest state found from 11 collinear starts. The list's distances and energies, per Mo, are from rougher runs with fewer k-points, on the structure relaxed from parallel spins. With the two compared states relaxed and with the full k-points, this state lies 11.5 meV per Mo below parallel spins. The list leaves out further states, from −4.6 up."]}}